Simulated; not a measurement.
{"formula": "CsSbPo2", "space_group": "P2_1/c", "property": "point defect", "of": {"defect": "Cs vacancy"}, "method": {"name": "HSE06 supercell at one k-point, with the atoms held where r²SCAN+rVV10 left them after a search in PBEsol, and corrected for its size", "program": "VASP 6.6.1, with our DFT code for the band gap and the permittivities, and pydefect 0.10.1 for the correction", "known_error": "This sort of defect wasn't checked systematically, but donors' levels deeper than 0.1 eV were 0.3 eV from measured ones on average, and anion vacancies' 0.5 eV."}, "notes": ["Charges from +1 to −1 were calculated, in a supercell of 48 atoms whose images lie 11.1 Å apart. There, at one mean-value k-point, away from Γ, VASP relaxed seven defect structures with PBEsol, and then, with r²SCAN+rVV10, the best at each charge that the defect held. A relaxation stops, often at its first step in the second functional, once it is predicted to gain under 4 meV more in the first or 8 meV in the second, and that gain is counted. One that runs out of steps may have up to 50 meV left. The size correction (after Kumagai and Oba) uses a static permittivity of 10 to 34 by axis.", "Only the nearest neighbours are listed, so longer bonds may be left out.", "The remaining notes are on the crystal's structure and ground state.", "Rough estimates, from structures that learned potentials relaxed, put some other structures of this formula higher, and DFT didn't calculate them.", "Nearly all the compounds of Po from which the hull is built are copies of like elements' compounds, so a missing competing phase is likelier than usual.", "The ground state's band edges weren't searched for again with spin–orbit coupling, so its gap with that may be too wide. The ground state's two gaps alone don't show whether spin–orbit coupling has inverted the bands.", "Without spin–orbit coupling, the gap in r²SCAN+rVV10 of a compound of Pb, Bi or Po can be far wider than the real one, as it is in PbTe and Bi₂Te₃.", "With spin–orbit coupling a gap in r²SCAN+rVV10 is usually too narrow, unless the bands are inverted, so it needn't be nearer the real one than the gap without."], "caution": "Some of these results are doubtful; see the notes after them.", "values": {"host_band_gap_eV": 0.75, "stable_charges": [1, -1], "transition_levels": [{"charges": "+1/-1", "above_valence_band_eV": 0.41, "below_conduction_band_eV": 0.34}]}, "structure": {"cell": {"a": 7.769, "b": 11.117, "c": 8.245, "beta": 103.47}, "sites": [["Cs", "4e", 0.1905, 0.0479, 0.2784], ["Sb", "4e", 0.4099, 0.6716, 0.3715], ["Po", "4e", 0.1449, 0.7564, 0.5354], ["Po", "4e", 0.3229, 0.0782, 0.7883]], "relaxed_in": "r²SCAN+rVV10", "starting_structure": "a guess, made by putting other elements into another crystal's structure, with its cell estimated from like compounds, by learned potentials and a fit to DFT's volumes"}, "ground_state": {"method": "r²SCAN+rVV10", "program": "our DFT code", "energy_above_hull_meV_per_atom": 20, "magnetic_order": "none"}, "notes_on_the_results": {"notes": ["VASP then ran HSE06 on three of the defect's structures and on the perfect cell, with the atoms held. Those are the states that were stable in r²SCAN or might become so, and the hybrid hasn't tested any other charge. The valence-band top is the perfect cell's highest level, moved by r²SCAN's step from its k-point to the true top, and the gap of 0.7 eV is HSE06's by our DFT code. These values leave out spin–orbit coupling, which narrows the ground state's gap by 0.19 eV.", "As the Fermi level rises through the gap, the defect's charge goes from +1 to −1. (+1/−1) lies 0.41 eV above the valence-band top and 0.34 eV below the conduction-band bottom. It takes more than one electron at once (negative U), and there the charge 0 lies 0.30 eV higher.", "Counting from the valence-band top, the study from r²SCAN+rVV10's energies, in the same gap, has (+1/−1) at 0.37 eV.", "At a charge of −1, its 2 nearest Sb (at first 3.85 to 4.51 Å away) move by up to 0.2 Å inwards, and its 9 nearest Po (at first 3.91 to 4.41 Å away) move by up to 0.2 Å outwards and 0.4 Å inwards. At a charge of +1, one Po atom nearby moves 1.7 Å towards the site, and then has 1 Sb at 2.94 Å and 1 Po at 2.97 Å.", "At a charge of +1 at least one starting structure didn't settle, or rearranged the whole cell, and is left out."]}, "run_times": {"this_property": ["Our DFT code, r²SCAN single point (16 atoms, 12 k-points): 47 s on 4 vCPUs (Intel Xeon).", "Our DFT code, r²SCAN single point (16 atoms, 60 k-points): 35 s on 16 vCPUs (Intel Xeon).", "Our DFT code, r²SCAN single point with band energies, 3 runs (16 atoms, 45 k-points): from 19 s (bands at 4 k-points) to 62 s (bands at 100 k-points) on 16 vCPUs (Intel Xeon), summing to 2.1 min.", "Our DFT code, HSE06 single point with band energies (16 atoms, 20 k-points, bands at 5 k-points): 4.0 min on 32 vCPUs (AMD EPYC).", "Our DFT code, r²SCAN DFPT Γ-point phonons, permittivity and Born charges with their ground state (16 atoms, 60 k-points): 2.4 h on 16 vCPUs (Intel Xeon).", "pydefect, finite-size charge corrections, 8 runs: 2 to 4 s each on 4 vCPUs (AMD EPYC), summing to 22 s.", "Its runs, timed or not, include those on the perfect crystal, and the semilocal search for the defect's structures."]}}